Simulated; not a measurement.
{"formula": "AgZnGaTe3", "space_group": "Cm", "property": "doping limits", "method": {"name": "r²SCAN+rVV10 supercells of the charged native defects, at one k-point, corrected for their size, and set against HSE06's band edges", "program": "VASP 6.6.1, with our DFT code for the band edges and the permittivity, and pydefect 0.10.1 for the correction", "known_error": "Where two crystals' limits differed by 0.75 eV or more, the one with the lower value had reached the higher measured carrier density in 26 of 26 p-type pairs, mostly against three oxides, and 36 of 47 n-type ones, and in wide gaps the limits can be too hopeful by 0.7 eV or more."}, "notes": ["The limits are from vacancies of Ag, Zn, Ga and Te; interstitial Ag, Zn, Ga and Te; the antisites Te on Ag, Te on Zn, Te on Ga, Ag on Te, Zn on Te, Zn on Ag, Ga on Te, Ga on Ag, Ga on Zn, Ag on Zn, Ag on Ga and Zn on Ga. Net charges are in brackets, with any spin. With its electrons paired, each is taken at its usual charges, or, if it has none, at growing charges of both signs, up to one that is too great for it, and beyond 4 only as far as its ions' full charges lead. Unpaired electrons are tried where one of those states has a level for them. A listed state needn't be the defect's stable one anywhere in the gap, and at a high charge may include carriers that the host traps beside it. The supercell has 48 atoms, and its images lie 10.7 Å apart. There, at one mean-value k-point, away from Γ, VASP relaxed 137 defect structures with PBEsol, and then, with r²SCAN+rVV10, each defect's best at each charge that it held. A relaxation stops, often at its first step in the second functional, once it is predicted to gain under 4 meV more in the first or 8 meV in the second, and that gain is counted. One that runs out of steps may have up to 50 meV left. The size correction (after Kumagai and Oba) uses a static permittivity of 10.5 to 11.2 by axis, from our DFT code's perturbation theory with r²SCAN. That functional gives this crystal a direct gap of only 0.53 eV, so the permittivity is a rough one, from a coarse k-mesh that avoids the points of high symmetry.", "A limit is the Fermi level at which the first of these native defects costs nothing, and says nothing of whether a dopant dissolves or is shallow.", "The remaining notes are on the crystal's structure and ground state.", "r²SCAN+rVV10 puts Cu's and Ag's filled d levels too high, so such a compound's gap is typically 0.6 to 1.1 eV too narrow, and can close.", "With spin–orbit coupling a gap in r²SCAN+rVV10 is usually too narrow, so it needn't be nearer the real one than the gap without."], "caution": "Some of these results are doubtful; see the notes after them.", "values": {"host_band_gap_eV": 0.98, "p_type_limit_above_valence_band_eV": -0.18, "n_type_limit_below_conduction_band_eV": 0.4, "growth_for_these_limits": "the best for each doping"}, "structure": {"cell": {"a": 14.475, "b": 4.325, "c": 6.264, "beta": 115.54}, "sites": [["Ag", "2a", 0, 0, 0], ["Zn", "2a", 0.3327, 0, 0.3272], ["Ga", "2a", 0.6645, 0, 0.6748], ["Te", "2a", 0.1719, 0, 0.4286], ["Te", "2a", 0.4971, 0, 0.7254], ["Te", "2a", 0.8269, 0, 0.0819]], "relaxed_in": "r²SCAN+rVV10", "starting_structure": "a calculated one, made by putting other elements into a structure from the Materials Project or the Crystallography Open Database and relaxing it with the learned potential PET-OMat"}, "ground_state": {"method": "r²SCAN+rVV10", "program": "our DFT code", "energy_above_hull_meV_per_atom": 17, "magnetic_order": "none"}, "notes_on_the_results": {"notes": ["Aligned by the mean electrostatic potential, HSE06's valence-band top lies 0.27 eV below r²SCAN+rVV10's, and its conduction-band bottom 0.22 eV above r²SCAN+rVV10's, whose gap is 0.49 eV with the supercell's settings. These values leave out spin–orbit coupling, which narrows the ground state's gap by 0.11 eV. The chemical potentials are bounded by the crystal's competing phases, calculated in our DFT code with r²SCAN+rVV10 at 0 K. Any lower form of its own formula is ignored. These energies put the crystal 17 meV per atom above its competing phases of other formulas, which is within the functional's error, so it is taken as level with them, which narrows the chemical potentials' range or fixes them.", "p-type limit: −0.18 eV, counted from the valence-band top into the gap, and so inside the band. Only with the Fermi level there would Ga on Zn (+) cost nothing. By HSE06's edges that is too near the edge to tell whether p-type doping is hindered. This is with chemical potentials, counted from the elements at 0 K, of −0.12 eV for Ag, −1.07 eV for Zn, −1.08 eV for Ga and 0.00 eV for Te, in equilibrium with elemental Te, solid ZnTe from the Materials Project, solid AgGaTe₂ from the Materials Project and solid Ag₂Te from the Materials Project.", "In that growth, with the Fermi level at the valence-band top, the formation energies, in the order in which the donors would pin it, are 0.18 eV for Ga on Zn (+), 0.20 eV for Zn on Ag (+), 0.88 eV for Ga on Ag (2+), 0.76 eV for interstitial Ag (+), 1.73 eV for interstitial Zn (2+), 2.09 eV for Te on Zn (2+), 3.26 eV for interstitial Ga (3+), 2.18 eV for Te on Ag (2+, spin 1/2), 2.56 eV for the Te vacancy (2+), 2.78 eV for interstitial Ga (2+, spin 1/2), 5.81 eV for Zn on Te (4+), 1.49 eV for Te on Ga (+), 1.50 eV for Ga on Ag (+, spin 1/2), 4.74 eV for Ga on Te (3+), 5.30 eV for Zn on Te (3+, spin 1/2), 1.86 eV for Te on Zn (+, spin 1/2), 1.99 eV for Te on Ag (+), 2.14 eV for interstitial Ga (+), 4.32 eV for Zn on Te (2+), 2.48 eV for interstitial Zn (+, spin 1/2), 2.61 eV for Ag on Te (+), 2.89 eV for the Te vacancy (+, spin 1/2) and 3.08 eV for Ga on Te (+). Where a defect costs more at a greater charge, by these energies it never takes that charge with the Fermi level in the gap. Ga on Zn (+) has 4 Te at 2.63 to 2.68 Å, where Zn had 4 Te at 2.60 to 2.66 Å.", "n-type limit: 0.40 eV, counted from the conduction-band bottom into the gap. With the Fermi level there, Zn on Ga (−) costs nothing. This is with chemical potentials, counted from the elements at 0 K, of 0.00 eV for Ag, −0.72 eV for Zn, −0.51 eV for Ga and −0.35 eV for Te, in equilibrium with elemental Ag, solid ZnTe from the Materials Project, solid AgGaTe₂ from the Materials Project and solid ZnGa₂Te₄ from the Materials Project.", "In that growth, with the Fermi level at the conduction-band bottom, the formation energies, in the order in which the acceptors would pin it, are −0.40 eV for Zn on Ga (−), −0.33 eV for the Ag vacancy (−), −0.32 eV for Ag on Zn (−), −0.45 eV for the Zn vacancy (2−), −0.14 eV for Ag on Ga (2−), 0.33 eV for the Ga vacancy (3−), 0.22 eV for the Zn vacancy (−, spin 1/2), 0.54 eV for the Ga vacancy (2−, spin 1/2), 0.37 eV for Ag on Ga (−, spin 1/2), 1.26 eV for Ga on Te (3−), 1.15 eV for the Te vacancy (2−), 2.60 eV for Zn on Te (4−), 2.18 eV for Ag on Te (3−), 3.07 eV for Ag on Te (4−, spin 1/2), 1.73 eV for Ga on Te (2−, spin 1/2), 2.68 eV for Zn on Te (3−, spin 1/2), 2.24 eV for Ag on Te (2−, spin 1/2), 1.20 eV for Ga on Zn (−), 2.64 eV for Zn on Te (2−), 1.38 eV for the Te vacancy (−, spin 1/2), 1.60 eV for Ga on Te (−), 3.34 eV for interstitial Te (2−), 1.98 eV for Ag on Te (−), 2.63 eV for Zn on Te (−, spin 1/2) and 3.12 eV for interstitial Te (−, spin 1/2). Where a defect costs more at a greater charge, by these energies it never takes that charge with the Fermi level in the gap. Zn on Ga (−) has 4 Te at 2.56 to 2.68 Å, where Ga had 4 Te at 2.58 to 2.69 Å.", "Te on Ag (3+), Te on Zn (4+), Te on Zn (3+), Te on Ga (3+), Te on Ga (2+), Ag on Te (3+), Ag on Te (2+), Zn on Te (+), Ga on Te (5+), Ga on Te (2+) and Ga on Te (4+) are left out, since each doesn't hold that charge here, and takes electrons from the valence band or from distant atoms. Whether a defect holds a charge was tested only in PBEsol or r²SCAN, so a state that is left out might be held with the Fermi level between r²SCAN's band edge and HSE06's. The p-type limit lies beyond r²SCAN's own band edge, so such a state could pin the Fermi level sooner. A hole or an electron in a wide orbital that is made of a band's own states is taken to move with that band's edge from r²SCAN to HSE06. The formation energies above include that change, which is 0.27 eV for Te on Ag (2+, spin 1/2) and 0.54 eV for Zn on Te (2+)."]}, "run_times": {"this_property": ["Our DFT code, r²SCAN single point, 2 runs (6 atoms): 7 s (48 k-points) and 25 s (192 k-points) on 4 vCPUs (Intel Xeon).", "Our DFT code, r²SCAN single point with band energies, 3 runs (6 atoms, 135 k-points): from 12 s (bands at 4 k-points) to 43 s (bands at 204 k-points) on 4 vCPUs (Intel Xeon 6975P-C), summing to 71 s.", "Our DFT code, HSE06 single point with band energies (6 atoms, 100 k-points, bands at 3 k-points): 87 s on 16 vCPUs (AMD EPYC).", "Our DFT code, HSE06 single point (6 atoms, 100 k-points): 37 s on 16 vCPUs (AMD EPYC 9R45).", "Our DFT code, r²SCAN DFPT permittivity and Born charges with their ground state (6 atoms, 48 k-points): 2.8 min on 4 vCPUs (AMD EPYC 9R45).", "Our DFT code, r²SCAN DFPT Γ-point phonons with their ground state (6 atoms, 48 k-points): 9.1 min on 4 vCPUs (AMD EPYC 9R45).", "pydefect, finite-size charge corrections, 186 runs: 1 to 5 s each on 4 vCPUs, summing to 6.3 min.", "Its runs, timed or not, include those on the perfect crystal, and any on an element, but not those behind its hull of competing phases."]}}